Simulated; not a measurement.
{"formula": "CrSnSbO6", "space_group": "P-31c", "property": "Bader charges", "method": {"name": "r²SCAN+U (U = 1 eV on Cr), with Bader's analysis of the density", "program": "our DFT code", "known_error": "In our tests on over 100 crystals, our DFT code's and VASP's mean charges of an element differed by 0.01 e in the median, and by about 0.3 e at most, in perchlorates, where our DFT code's match a calculation with all the electrons."}, "notes": ["A Bader charge is not an oxidation state: in a salt it's usually smaller, and in an alloy it also counts how the atoms share the space.", "Our own script averages the atoms' charges, and gives any maximum of the density on a bond between two like atoms of a non-metal or metalloid to those atoms.", "The values leave out spin–orbit coupling.", "The remaining notes are on the crystal's structure and ground state.", "In our tests on oxides, the gap in r²SCAN with a U missed measured ones by 0.5 eV on average, and was about as often too wide as too narrow.", "r²SCAN+U can choose the wrong magnetic order, or give one to a crystal that really has none."], "values": {"mean_charges_e": {"Cr": 1.89, "Sn": 2.64, "Sb": 3.08, "O": -1.27}, "mean_basin_volumes_Å3": {"Cr": 7.5, "Sn": 10.1, "Sb": 8.8, "O": 12.2}}, "structure": {"cell": {"a": 5.083, "c": 8.888}, "sites": [["Cr", "2c", "1/3", "2/3", 0.25], ["Sn", "2b", 0, 0, 0], ["Sb", "2d", "2/3", "1/3", 0.25], ["O", "12i", 0, 0.3425, 0.6302]], "relaxed_in": "r²SCAN+U (U = 1 eV on Cr)", "starting_structure": "a calculated one from the Alexandria database"}, "ground_state": {"method": "r²SCAN+U", "program": "our DFT code", "energy_above_hull_meV_per_atom": 56, "magnetic_order": "antiferromagnetic"}, "notes_on_the_results": {"notes": ["The remaining notes are on the crystal's structure and ground state.", "The crystal lies 56 meV per atom above another structure of this formula, one from the Materials Project in space group P4_2nm."]}, "run_times": {"this_property": ["Our DFT code, r²SCAN+U single point with Bader charges (36 atoms, 160 k-points, spin-polarised): 99 s on 16 vCPUs (Intel Xeon)."]}}